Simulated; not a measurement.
{"formula": "PtS2", "space_group": "P-3m1", "property": "relaxed structure and ground state", "method": {"name": "r²SCAN", "program": "VASP 6.6.1", "in_general": "The crystal is relaxed with density functional theory in VASP, a plane-wave PAW code, using r²SCAN, a meta-GGA functional, with spin. DFT starts from a learned potential's guess (PET-MAD or PET-OMat) where that lies near the starting structure, and from the starting structure too where the guess goes far. A few collinear magnetic orders are tried wherever a moment survives, and the relaxation keeps the starting symmetry unless such an order lowers it. All this is at 0 K, for perfectly ordered crystals, without zero-point energy, spin–orbit coupling, a Hubbard U or long-range dispersion forces. VASP gives the energies, forces and stresses, and our own optimiser moves the atoms and the cell, with the stress corrected for the finite cutoff."}, "structure": {"cell": {"a": 3.547, "c": 5.61}, "sites": [["Pt", "1a", 0, 0, 0], ["S", "2d", "1/3", "2/3", 0.2197]], "relaxed_in": "r²SCAN", "starting_structure": "a measured one from the Crystallography Open Database", "before_relaxation": {"space_group": "P-3m1", "cell": {"a": 3.537, "c": 5.019}, "sites": [["Pt", "1a", 0, 0, 0], ["S", "2d", "1/3", "2/3", 0.25]]}}, "values": {"volume_Å3_per_atom": 20.37, "density_g_per_cm3": 7.04, "formation_energy_eV_per_atom": -0.454, "cohesive_energy_eV_per_atom": 4.29, "band_gap_eV": 1.24, "least_direct_gap_eV": 1.38, "magnetic_order": "none"}, "measured": ["Measured at an unlisted temperature: a = 3.537 Å and c = 5.019 Å (Zeitschrift für Physikalische Chemie, Abteilung B: Chemie der Elementarprozesse, Aufbau der Materie 2, 349, 1929; COD 1541044). Cells that old were often given in kX units, and so may be 0.2% too short. The relaxed volume is 12.4% larger. In the measured cell, the relaxed fractional coordinates put every atom within 0.16 Å of its measured place."], "notes_on_the_results": {"notes": ["Relaxed PtS₂: space group P-3m1, 3 atoms in the primitive cell, 20.37 Å³ per atom, 7.04 g/cm³", "Neighbours: Pt has 6 S at 2.39 Å [PtS₆ octahedron, angles 84 to 96°]. S has 3 Pt at 2.39 Å. The shortest Pt–Pt distance is 3.55 Å.", "The strongest bonds, judged by their lengths, form layers, and the shortest contact between those is S–S at 3.75 Å.", "Formation energy: −0.454 eV per atom, from fcc Pt (space group Fm-3m) and orthorhombic S₈ (space group Fddd).", "Cohesive energy: 4.29 eV per atom, from free atoms. The elements' own are Pt 5.65, S 2.93. These all leave out spin–orbit coupling, which usually lowers a free atom's energy more than a bound one's, and so would probably lower the crystal's cohesive energy by up to about 0.19 eV per atom.", "Magnetism: no moments survive from a start with parallel spins.", "Band gap (r²SCAN): 1.24 eV, indirect, from a point near k = (0, 0.18, 0.19) to a point near k = (0.01, 0.26, 0.32). At their nearest, the two edges' k-points lie 0.22 Å⁻¹ apart. The least direct gap is 1.38 eV, at a point near k = (0, 0.25, 0.28). Here k is in the reciprocal axes of the conventional cell."]}, "run_times": {"this_calculation": ["VASP, r²SCAN single point (3 atoms, 100 k-points, spin-polarised, light settings): 18 s on 4 vCPUs (AMD EPYC).", "The learned potential PET-OMat, finite-difference Hessian to precondition DFT's relaxation, 2 runs (3 atoms): 8 to 9 s each on 4 vCPUs (AMD EPYC).", "VASP, r²SCAN relaxation, 2 runs (3 atoms): 62 s (100 k-points, 4 steps) and 79 s (450 k-points, 3 steps) on 4 vCPUs (AMD EPYC).", "VASP, r²SCAN single point with band energies (3 atoms, 196 k-points, bands at 223 k-points): 57 s on 4 vCPUs (AMD EPYC).", "Together these used 16 vCPU-minutes."]}}